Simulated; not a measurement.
{"formula": "Sc2SnO2", "space_group": "I4/mmm", "property": "orbital make-up of the electronic states", "method": {"name": "r²SCAN, with Löwdin's projections of the states", "program": "our DFT code", "known_error": "In our tests on 61 crystals, our DFT code and VASP agreed within 0.05 eV on a centre and 1 point on a share nine times in ten, but another choice of orbitals often changes a share by 10 to 60% of itself, and typically moves a centre by 0.1 eV, or by 0.3 for an early metal's d and 0.7 for a metal's p."}, "notes": ["Our DFT code projects the states on free atoms' orbitals, made orthogonal by Löwdin's method, and our own script averages over energy, so counts and shares are approximate.", "A shell's centre is the mean energy of the middle 80% of its filled states, over all its element's atoms, and its marks are the means around their 10% and 90% points. Its count includes its share of the bonds, so a formally empty shell has one too.", "What a shell has below the lowest energy that is counted, as in the 2s bands of N, O and F, is left out, so its count can be short.", "Energies are from the Fermi level, and states are counted down to −12 eV, or −17 for Sn 5s. A shell may have gaps between its marks, so its centre is a mean and needn't be a level. Weight in a distant band can pull a mark far out, and the centre too.", "Densities of states are of both spins, and are converged to about 5%, except beside narrow peaks and in dips. Those at the Fermi level are averaged over about 0.1 eV, so beside a steep edge they take in its tail.", "The rest of the states lies in shells that aren't named, such as most elements' outer s, or in no orbital, as between the atoms. Most metals' empty p shells aren't projected on, so their neighbours' counts and shares take in part of that weight.", "The d shell of Sc is wide enough to take in part of the neighbours' states, so its weight in the filled states and at the Fermi level can be too high.", "These states are calculated without spin–orbit coupling, which would split Sn 5p."], "structure": {"cell": {"a": 3.577, "c": 13.345}, "sites": [["Sc", "4e", 0, 0, 0.3259], ["Sn", "2a", 0, 0, 0], ["O", "4d", 0, 0.5, 0.25]], "relaxed_in": "r²SCAN", "starting_structure": "a calculated one from the Alexandria database"}, "values": {"filled_shells": {"Sc 3d": {"electrons_per_atom": 1.3, "centre_eV": -4.53, "lower_mark_eV": -6.7, "upper_mark_eV": -0.8}, "Sn 5s": {"electrons_per_atom": 1.6, "centre_eV": -6.8, "lower_mark_eV": -8.3, "upper_mark_eV": -3.8}, "Sn 5p": {"electrons_per_atom": 3.0, "centre_eV": -1.65, "lower_mark_eV": -4.8, "upper_mark_eV": -0.5}, "O 2p": {"electrons_per_atom": 4.9, "centre_eV": -5.19, "lower_mark_eV": -6.6, "upper_mark_eV": -3.5}}, "states_at_the_fermi_level_per_eV_per_atom": 0.17, "mean_states_per_eV_per_atom_in_ranges_from_the_fermi_level": {"−1.5 to 0 eV": 0.33, "−0.3 to 0 eV": 0.2, "0 to 0.3 eV": 0.16, "0 to 1.5 eV": 0.14}, "shares_at_the_fermi_level_percent": {"Sn 5p": 56, "Sc 3d": 29, "Sn 5s": 5, "O 2p": 5, "the rest": 4}, "states_at_the_fermi_level_per_eV_per_atom_of_its_element": {"Sc 3d": 0.13, "Sn 5s": 0.048, "Sn 5p": 0.49, "O 2p": 0.021}}, "ground_state": {"method": "r²SCAN", "program": "our DFT code", "energy_above_hull_meV_per_atom": 82, "magnetic_order": "none"}, "notes_on_the_results": {"notes": ["Within 1.5 eV of the Fermi level the density of states, per eV and atom and averaged over about 0.1 eV, is highest (0.60) at −1.15 eV. It stays above half of that from −1.43 to −0.63 eV. Within 1.5 eV of the Fermi level it is lowest (0.11) at +0.55 eV."]}, "run_times": {"this_property": ["Our DFT code, r²SCAN single point with density of states (5 atoms, 10×10×10 k-mesh, 19×19×19 k-mesh for the density of states): 10 s on 16 vCPUs (AMD EPYC)."]}}